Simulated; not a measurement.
{"formula": "C14H15N5O", "space_group": "P-1", "property": "electric field gradients and quadrupole couplings", "method": {"name": "r²SCAN+rVV10", "program": "dft", "known_error": "In our tests on 74 crystals, 83 quadrupole couplings of various elements lay typically 10% from the measured ones, and within 25% four times in five, though small ones can be far off."}, "notes": ["The gradients are for atoms at rest. Vzz is the tensor's principal value of largest size. A coupling is the size of eQVzz/h, for the isotope's tabulated quadrupole moment Q (Stone, IAEA, INDC(NDS)-0833, 2021). A site's number counts its element's sites in the structure's order.", "Our tests had no ²H, and no ¹⁴N in a molecule. Where water or a CH₃, NH₃ or NH₄ group turns, a measured coupling is an average, and can be far smaller."], "caution": "The crystal's structure or ground state is in some doubt; see the notes after the results.", "structure": {"cell": {"a": 5.91, "b": 10.058, "c": 10.626, "alpha": 93.17, "beta": 98.93, "gamma": 102.21}, "sites": [["C", "2i", -0.0031, 0.4966, 0.1882], ["C", "2i", 0.0523, 0.6254, 0.1246], ["C", "2i", 0.1178, 0.2976, 0.8981], ["C", "2i", 0.1355, 0.8596, 0.0167], ["C", "2i", 0.1524, 0.0424, 0.345], ["C", "2i", 0.1612, 0.9156, 0.3847], ["C", "2i", 0.1789, 0.6595, 0.476], ["C", "2i", 0.3042, 0.7812, 0.0369], ["C", "2i", 0.3282, 0.25, 0.2456], ["C", "2i", 0.3337, 0.1181, 0.2899], ["C", "2i", 0.3533, 0.8558, 0.3706], ["C", "2i", 0.4394, 0.3286, 0.5965], ["C", "2i", 0.463, 0.0673, 0.6839], ["C", "2i", 0.4739, 0.9398, 0.7226], ["H", "2i", 0.003, 0.0856, 0.3567], ["H", "2i", 0.0043, 0.6409, 0.4174], ["H", "2i", 0.0195, 0.8616, 0.4285], ["H", "2i", 0.1718, 0.956, 0.9741], ["H", "2i", 0.1775, 0.7167, 0.5665], ["H", "2i", 0.215, 0.561, 0.4978], ["H", "2i", 0.291, 0.3337, 0.8742], ["H", "2i", 0.3208, 0.4704, 0.165], ["H", "2i", 0.2972, 0.2842, 0.5166], ["H", "2i", 0.3112, 0.1075, 0.6958], ["H", "2i", 0.33, 0.8821, 0.7635], ["H", "2i", 0.3745, 0.3132, 0.6863], ["H", "2i", 0.476, 0.8144, 0.01], ["H", "2i", 0.4802, 0.301, 0.2056], ["H", "2i", 0.4886, 0.4384, 0.5911], ["O", "2i", 0.1917, 0.5403, 0.7746], ["N", "2i", 0.0761, 0.1799, 0.9514], ["N", "2i", 0.1524, 0.3066, 0.2515], ["N", "2i", 0.1725, 0.4285, 0.1997], ["N", "2i", 0.2636, 0.6643, 0.0908], ["N", "2i", 0.3563, 0.7282, 0.4068]], "relaxed_in": "r²SCAN+rVV10", "starting_structure": "a measured one from the Crystallography Open Database"}, "values": {"sites": {"C1": {"Vzz_1e21_V_per_m2": 2.77, "asymmetry": 0.62}, "C2": {"Vzz_1e21_V_per_m2": 2.39, "asymmetry": 0.6}, "C3": {"Vzz_1e21_V_per_m2": 3.15, "asymmetry": 0.57}, "C4": {"Vzz_1e21_V_per_m2": 3.3, "asymmetry": 0.57}, "C5": {"Vzz_1e21_V_per_m2": 3.12, "asymmetry": 0.09}, "C6": {"Vzz_1e21_V_per_m2": 1.95, "asymmetry": 0.47}, "C7": {"Vzz_1e21_V_per_m2": 3.05, "asymmetry": 0.06}, "C8": {"Vzz_1e21_V_per_m2": 3.16, "asymmetry": 0.6}, "C9": {"Vzz_1e21_V_per_m2": 2.92, "asymmetry": 0.45}, "C10": {"Vzz_1e21_V_per_m2": 1.84, "asymmetry": 0.44}, "C11": {"Vzz_1e21_V_per_m2": -2.68, "asymmetry": 0.76}, "C12": {"Vzz_1e21_V_per_m2": 2.85, "asymmetry": 0.1}, "C13": {"Vzz_1e21_V_per_m2": 1.78, "asymmetry": 0.46}, "C14": {"Vzz_1e21_V_per_m2": 3.02, "asymmetry": 0.19}, "H1": {"Vzz_1e21_V_per_m2": 2.87, "asymmetry": 0.04, "isotope": "2H", "quadrupole_coupling_size_MHz": 0.199, "highest_NQR_line_MHz": 0.151}, "H2": {"Vzz_1e21_V_per_m2": 2.72, "asymmetry": 0.07, "isotope": "2H", "quadrupole_coupling_size_MHz": 0.188, "highest_NQR_line_MHz": 0.144}, "H3": {"Vzz_1e21_V_per_m2": 2.94, "asymmetry": 0.08, "isotope": "2H", "quadrupole_coupling_size_MHz": 0.203, "highest_NQR_line_MHz": 0.156}, "H4": {"Vzz_1e21_V_per_m2": 2.68, "asymmetry": 0.08, "isotope": "2H", "quadrupole_coupling_size_MHz": 0.185, "highest_NQR_line_MHz": 0.142}, "H5": {"Vzz_1e21_V_per_m2": 2.66, "asymmetry": 0.05, "isotope": "2H", "quadrupole_coupling_size_MHz": 0.184, "highest_NQR_line_MHz": 0.14}, "H6": {"Vzz_1e21_V_per_m2": 2.83, "asymmetry": 0.09, "isotope": "2H", "quadrupole_coupling_size_MHz": 0.196, "highest_NQR_line_MHz": 0.151}, "H7": {"Vzz_1e21_V_per_m2": 2.75, "asymmetry": 0.05, "isotope": "2H", "quadrupole_coupling_size_MHz": 0.19, "highest_NQR_line_MHz": 0.145}, "H8": {"Vzz_1e21_V_per_m2": 3.27, "asymmetry": 0.18, "isotope": "2H", "quadrupole_coupling_size_MHz": 0.226, "highest_NQR_line_MHz": 0.18}, "H9": {"Vzz_1e21_V_per_m2": 2.65, "asymmetry": 0.06, "isotope": "2H", "quadrupole_coupling_size_MHz": 0.183, "highest_NQR_line_MHz": 0.14}, "H10": {"Vzz_1e21_V_per_m2": 2.93, "asymmetry": 0.09, "isotope": "2H", "quadrupole_coupling_size_MHz": 0.203, "highest_NQR_line_MHz": 0.157}, "H11": {"Vzz_1e21_V_per_m2": 2.79, "asymmetry": 0.06, "isotope": "2H", "quadrupole_coupling_size_MHz": 0.193, "highest_NQR_line_MHz": 0.148}, "H12": {"Vzz_1e21_V_per_m2": 2.78, "asymmetry": 0.06, "isotope": "2H", "quadrupole_coupling_size_MHz": 0.192, "highest_NQR_line_MHz": 0.147}, "H13": {"Vzz_1e21_V_per_m2": 2.7, "asymmetry": 0.08, "isotope": "2H", "quadrupole_coupling_size_MHz": 0.187, "highest_NQR_line_MHz": 0.144}, "H14": {"Vzz_1e21_V_per_m2": 2.53, "asymmetry": 0.11, "isotope": "2H", "quadrupole_coupling_size_MHz": 0.175, "highest_NQR_line_MHz": 0.136}, "H15": {"Vzz_1e21_V_per_m2": 2.79, "asymmetry": 0.07, "isotope": "2H", "quadrupole_coupling_size_MHz": 0.193, "highest_NQR_line_MHz": 0.148}, "O": {"Vzz_1e21_V_per_m2": -14.9, "asymmetry": 0.28, "isotope": "17O", "quadrupole_coupling_size_MHz": 9.23, "highest_NQR_line_MHz": 2.73}, "N1": {"Vzz_1e21_V_per_m2": -10.4, "asymmetry": 0.48, "Vzz_axis": "at 58° to its shortest bond (to C)", "isotope": "14N", "quadrupole_coupling_size_MHz": 5.16, "highest_NQR_line_MHz": 4.49}, "N2": {"Vzz_1e21_V_per_m2": -10.0, "asymmetry": 0.61, "Vzz_axis": "at 40° to its shortest bond (to C)", "isotope": "14N", "quadrupole_coupling_size_MHz": 4.97, "highest_NQR_line_MHz": 4.48}, "N3": {"Vzz_1e21_V_per_m2": -8.03, "asymmetry": 0.65, "Vzz_axis": "at 89° to the line to its nearest atom, an H", "isotope": "14N", "quadrupole_coupling_size_MHz": 3.97, "highest_NQR_line_MHz": 3.63}, "N4": {"Vzz_1e21_V_per_m2": -9.97, "asymmetry": 0.42, "Vzz_axis": "at 57° to its shortest bond (to C)", "isotope": "14N", "quadrupole_coupling_size_MHz": 4.93, "highest_NQR_line_MHz": 4.21}, "N5": {"Vzz_1e21_V_per_m2": -10.2, "asymmetry": 0.03, "Vzz_axis": "at 85° to its shortest bond (to C)", "isotope": "14N", "quadrupole_coupling_size_MHz": 5.06, "highest_NQR_line_MHz": 3.83}}}, "ground_state": {"method": "r²SCAN+rVV10", "program": "dft", "energy_above_hull_meV_per_atom": 234, "magnetic_order": "none"}, "notes_on_the_results": {"notes": ["By Löwdin's projections, N1's p orbital along the axis of Vzz holds 1.62 electrons, and the two across it 1.12 each on average; N2's p orbital along the axis of Vzz holds 1.56 electrons, and the two across it 1.11 each on average; N5's p orbital along the axis of Vzz holds 1.61 electrons, and the two across it 1.16 each on average. These counts move charge from anions to cations, so they compare only between sites with like neighbours, and to about 0.03 electron. In our tests such counts followed large changes of a gradient, but not always those of about 10%.", "The remaining notes are on the crystal's structure and ground state.", "Its volume ends 8% smaller than in the measured structure from which it began. The calculation leaves out thermal and zero-point expansion.", "In our tests on crystals of molecules, so narrow a gap in r²SCAN+rVV10 was typically 25 to 40% narrower than HSE06's, which may itself be too narrow."]}, "run_times": {"this_property": ["r²SCAN+rVV10 single point with electric field gradients (70 atoms, 72 k-points): 29 s on 16 vCPUs (AMD EPYC).", "r²SCAN+rVV10 single point (70 atoms, 72 k-points): 49 s on 16 vCPUs (AMD EPYC).", "Together these used 21 vCPU-minutes."]}}